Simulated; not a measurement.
{"formula": "ScZrAl2", "space_group": "Pmmm", "property": "orbital make-up of the electronic states", "method": {"name": "r²SCAN, with Löwdin's projections of the states", "program": "our DFT code", "known_error": "In our tests on 61 crystals, our DFT code and VASP agreed within 0.05 eV on a centre and 1 point on a share nine times in ten, but another choice of orbitals often changes a share by 10 to 60% of itself, and typically moves a centre by 0.1 eV, or by 0.3 for an early metal's d and 0.7 for a metal's p."}, "notes": ["Our DFT code projects the states on free atoms' orbitals, made orthogonal by Löwdin's method, and our own script averages over energy, so counts and shares are approximate.", "A shell's centre is the mean energy of the middle 80% of its filled states, over all its element's atoms, and its marks are the means around their 10% and 90% points. Its count includes its share of the bonds, so a formally empty shell has one too.", "Energies are from the Fermi level, and states are counted down to −17 eV. A shell may have gaps between its marks, so its centre is a mean and needn't be a level. Weight in a distant band can pull a mark far out, and the centre too.", "Densities of states are of both spins, and are converged to about 5%, except beside narrow peaks and in dips. Those at the Fermi level are averaged over about 0.1 eV, so beside a steep edge they take in its tail.", "The rest of the states lies in shells that aren't named, such as most elements' outer s, or in no orbital, as between the atoms. Most metals' empty p shells aren't projected on, so their neighbours' counts and shares take in part of that weight.", "The d shell of Sc is wide enough to take in part of the neighbours' states, so its weight in the filled states and at the Fermi level can be too high."], "caution": "The crystal's structure or ground state is in some doubt; see the notes after the results.", "structure": {"cell": {"a": 3.039, "b": 4.16, "c": 6.102}, "sites": [["Sc", "1a", 0, 0, 0], ["Zr", "1c", 0, 0, 0.5], ["Al", "2t", 0.5, 0.5, 0.2517]], "relaxed_in": "r²SCAN", "starting_structure": "a calculated one from the Alexandria database"}, "values": {"filled_shells": {"Sc 3d": {"electrons_per_atom": 1.9, "centre_eV": -1.65, "lower_mark_eV": -4.5, "upper_mark_eV": -0.2}, "Zr 4d": {"electrons_per_atom": 3.2, "centre_eV": -1.79, "lower_mark_eV": -4.7, "upper_mark_eV": -0.3}, "Al 3p": {"electrons_per_atom": 2.3, "centre_eV": -2.6, "lower_mark_eV": -5.9, "upper_mark_eV": -0.8}}, "states_at_the_fermi_level_per_eV_per_atom": 0.66, "mean_states_per_eV_per_atom_in_ranges_from_the_fermi_level": {"−1.5 to 0 eV": 0.64, "−0.3 to 0 eV": 0.63, "0 to 0.3 eV": 0.65, "0 to 1.5 eV": 0.64}, "shares_at_the_fermi_level_percent": {"Zr 4d": 36, "Sc 3d": 36, "Al 3p": 20, "the rest": 7}, "states_at_the_fermi_level_per_eV_per_atom_of_its_element": {"Sc 3d": 0.96, "Zr 4d": 0.96, "Al 3p": 0.27}}, "ground_state": {"method": "r²SCAN", "program": "our DFT code", "energy_above_hull_meV_per_atom": 43, "magnetic_order": "antiferromagnetic", "kind_of_order_is_decided_in_this_method": false}, "notes_on_the_results": {"notes": ["Within 1.5 eV of the Fermi level the density of states, per eV and atom and averaged over about 0.1 eV, is highest (1.05) at the lower end of that range. Within 1.5 eV of the Fermi level it is lowest (0.52) at −1.05 eV.", "The remaining notes are on the crystal's structure and ground state.", "The magnetic order is undecided, since the lowest states are too close to rank with confidence. DFT often gives a metal weak moments that the real one lacks, so this one's may not be real."]}, "run_times": {"this_property": ["Our DFT code, r²SCAN single point with density of states (8 atoms, 360 k-points, 1,936-point k-mesh for the density of states, spin-polarised): 28 s on 16 vCPUs (AMD EPYC)."]}}